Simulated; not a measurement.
{"formula": "CsCaF3", "space_group": "Pm-3m", "property": "point defect", "of": {"defect": "Er on Ca's site"}, "method": {"name": "HSE06 supercell at one k-point, with the atoms held where r²SCAN left them after a search in PBEsol, and corrected for its size, with the 4f electrons of Er held in the core, as many as Er³⁺ has", "program": "VASP 6.6.1, with our DFT code for the band gap and the permittivities, and pydefect 0.10.1 for the correction", "known_error": "This sort of defect wasn't checked systematically, but donors' levels deeper than 0.1 eV were 0.3 eV from measured ones on average, and anion vacancies' 0.5 eV; any level at which the 4f shell of Er gains or loses an electron is missing, and so is any charge that needs one."}, "notes": ["Charges from +1 to −1 were calculated, in a supercell of 50 atoms whose images lie 10.1 Å apart. There, at one mean-value k-point, away from Γ, VASP relaxed eleven defect structures with PBEsol, and then, with r²SCAN, the best at each charge that the defect held. A relaxation stops, often at its first step in the second functional, once it is predicted to gain under 4 meV more in the first or 8 meV in the second, and that gain is counted. One that runs out of steps may have up to 50 meV left. The size correction (after Kumagai and Oba) uses a static permittivity of 8.1.", "The remaining notes are on the crystal's structure and ground state.", "The gap of a halide in r²SCAN is typically 25 to 35% too narrow, by our tests."], "caution": "Some of these results are doubtful; see the notes after them.", "values": {"stable_charges": null, "transition_levels": null}, "structure": {"cell": {"a": 4.517}, "sites": [["Cs", "1a", 0, 0, 0], ["Ca", "1b", 0.5, 0.5, 0.5], ["F", "3c", 0, 0.5, 0.5]], "relaxed_in": "r²SCAN", "starting_structure": "a calculated one from the Materials Project"}, "ground_state": {"method": "r²SCAN", "program": "our DFT code", "energy_above_hull_meV_per_atom": 0, "magnetic_order": "none"}, "notes_on_the_results": {"notes": ["VASP then ran HSE06 on two of the defect's structures and on the perfect cell, with the atoms held. Those are the states that were stable in r²SCAN or might become so, and the hybrid hasn't tested any other charge. The valence-band top is the perfect cell's highest level, moved by r²SCAN's step from its k-point to the true top, and the gap of 9.2 eV is HSE06's by our DFT code.", "Its levels in HSE06 aren't settled, since not every run finished soundly.", "Counting from the valence-band top, the study from r²SCAN's energies, in the same gap, has (+1/0) at 7.88 eV. That study's energy at a charge of 0 isn't plain r²SCAN's, whose self-interaction tends to spread a carrier. The trapped electron's energy is taken from its orbital, as calculated in the same structure without that carrier. Not all of that study's levels are settled.", "These further numbers aren't settled. HSE06 has only a state at a charge of +1, and so no level."]}, "run_times": {"this_property": ["Our DFT code, r²SCAN single point (5 atoms, 5×5×5 k-mesh): 4 s on 4 vCPUs (Intel Xeon).", "Our DFT code, HSE06 single point with band energies (5 atoms, 54 k-points, bands at 1 k-point): 6 s on 16 vCPUs (AMD EPYC).", "Our DFT code, r²SCAN single point with band energies (5 atoms, 256 k-points, bands at 4 k-points): 5 s on 4 vCPUs (Intel Xeon).", "Our DFT code, r²SCAN DFPT Γ-point phonons, permittivity and Born charges with their ground state (5 atoms, 5×5×5 k-mesh, further k-points of its own for the field's response): 15 s on 4 vCPUs (AMD EPYC).", "pydefect, finite-size charge corrections, 18 runs: 1 to 3 s each on 4 vCPUs, summing to 35 s.", "Its runs, timed or not, include those on the perfect crystal, and the semilocal search for the defect's structures."]}}